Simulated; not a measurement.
{"film": "amorphous Ga–Zn oxide (Ga:Zn = 1:1)", "defect": "an oxygen vacancy", "method": "Plane-wave PAW DFT in VASP 6.6.1, with the potentials In_d, Ga_d_GW, Zn, O and H, at 450 eV, in a periodic amorphous cell of about 72 metal atoms, made self-consistent at the one k-point (¼, ¼, ¼). Each run begins with a rough one in PBEsol, which in a charged cell gives a BRMIX warning, as it starts from neutral atoms. Every run is a single point at a structure that r²SCAN relaxed in our DFT code, in a cell that a learned potential had quenched. A defect's structure is a minimum from a search about one site. It needn't be the lowest there, nor its charge the stable one. The cell has one defect for about 100 O, and a uniform background cancels any charge. Its O are matched to the perfect film's by the least movement, which also names any vacant site, and a distance from the defect is from the nearest of that site and its H. The O K edge is the absorption of X-rays by one O's 1s electron, in the dipole approximation, as the mean of three polarisations. The cell is made self-consistent, without spin, with a whole 1s electron or half of one taken from that O and from the cell, in the meta-GGA r²SCAN or LAK. With that density held, the empty levels are found at four special k-points. A line's energy is its level, plus the cost in total energy of the whole hole in the same functional, plus one constant for each method, which puts crystalline ZnO's highest peak at 537.6 eV, the median of seven published spectra, which span 1.1 eV. Lines are Gaussians, 1 eV wide at half height, and there are no vibrations or excitations of a second electron. Everything is for 528 to 548 eV. The edge is where the cross-section first reaches 0.25 Mb, the mean energy is weighted by it, and a peak is a maximum that stands out by 3% of the highest. An initial-state shift is the depth of r²SCAN's 1s level with no hole, less the mean in the perfect cell. For that, the levels of the half of the atoms that lie furthest from the defect are aligned with the perfect cell's. The O is the hydroxyl's, or at a vacancy the one within 4 Å whose level the vacancy changes most, up or down. It's compared with the O at the same site of the perfect film. A film's spectrum would be the mean over all its O. In, Ga and Zn count as bonded to O within 2.65, 2.35 and 2.5 Å, and to H within 2.45, 2.2 and 2.25, and H to O within 1.3.", "film's_making": "The film is modelled by 8 cubic, periodic and stoichiometric cells of 162 atoms, with no surface and no hydrogen of their own. A learned potential cooled each from a melt, at 10 K/ps from 1,900 to 700 K, at no pressure. r²SCAN relaxed the cells to zero pressure, though a cube keeps a shear stress of about 1 GPa, and aged them: it put a vacancy (neutral, and +2) or a proton at each O, or a hydride beside each metal atom, relaxed, undid that and relaxed again, and kept any form that was over 0.04 eV lower with no O–O or metal–metal bond. A wider search can still find lower ones. A sputtered or ALD film isn't made so, and its structure may differ.", "known_errors": "At three sites in r²SCAN with a whole hole, a 3×3×3 mesh in place of the four k-points changed the cross-section by 1% on average, and moved the edge and peaks by at most 0.1 eV, though a faint peak can come or go. No larger cell was tried, and no second code has repeated a spectrum.", "lab_check": "Six measured peaks of crystalline β-Ga₂O₃, In₂O₃ and Mg(OH)₂ were compared with our nearest ones. On the scale that we had fixed beforehand, from the highest peaks of ZnO and MgO, r²SCAN's with a whole hole were 1.0 eV off on average, or 30% of the peaks' spacing, which misses our bar of 15%. That matched different peaks of MgO, so after seeing the spectra we set the scale here on ZnO alone. On it the miss is 0.5 eV (15%) with a whole hole in either functional, which is no fresh test. Half a hole does as well on the oxides, but gives no separate first peak in the hydroxide. The heights weren't checked, and we found no measured spectrum of a film like these or of a defect.", "series": "O K edges: oxygen vacancies in amorphous Ga–Zn oxide (Ga:Zn = 1:1)", "cell": {"name": "cell 4, site 82", "atoms_with_no_defect": "Ga36 Zn36 O90", "side_Å": 12.64, "film's_density_g/cm³": 5.17}, "charge": "0", "metals_about_the_vacant_site_in_the_perfect_film": "Ga2Zn", "atoms_within_4_Å_of_the_defect_or_described_below,_by_their_numbers_in_this_cell,_xyz_in_Å": "the vacant site: 0.00 0.00 0.00; Zn 43: -1.03 -0.36 -0.85; Ga 20: 0.10 -1.32 1.04; O 155: 1.44 -1.35 -1.74; O 136: 0.43 -0.43 2.62; O 148: -0.27 2.29 1.60; O 118: -0.56 0.38 -2.73; O 99: 0.02 2.67 -1.27; Ga 32: 0.91 2.82 0.32; O 91: -2.69 0.98 -0.90; Ga 12: 1.25 0.08 -2.82; O 111: -1.90 -1.96 -1.57; O 96: 1.72 -2.49 0.96; O 159: 2.54 2.04 0.30; Ga 16: 0.37 1.31 3.11; Zn 58: -0.04 -2.60 -2.19; Ga 35: -1.79 2.55 -1.46; O 121: -1.03 -2.67 1.92; Zn 59: -3.65 0.83 0.75; Zn 50: 3.24 -1.71 -1.35; O 151: 2.42 1.54 -2.74", "O": "atom 148", "is": "the most changed O within 4 Å", "neighbours_(and_how_many_O_each_metal_has)": "Ga at 1.82 Å (4 O), Zn at 1.89 Å (3 O), Ga at 1.91 Å (4 O)", "from_the_defect_Å": 2.81, "in_the_perfect_film": "Ga at 1.83 Å (4 O), Ga at 1.86 Å (4 O), Zn at 1.94 Å (4 O)", "moved_from_there_Å": 0.17, "initial-state_shift_in_r²SCAN_eV": 0.39, "of_which_the_change_from_the_perfect_film_eV": 0.56, "absorption_in_the_perfect_film": {"cross-section_in_Mb_at_every_0.5_eV_from_528_eV": {"r²SCAN, whole hole": "0.00 0.00 0.00 0.00 0.00 0.00 0.00 0.02 0.07 0.18 0.37 0.55 0.67 0.74 0.88 1.00 0.99 0.95 1.01 1.07 1.05 1.03 0.91 0.81 0.70 0.62 0.53 0.46 0.42 0.38 0.35 0.37 0.38 0.36 0.31 0.26 0.24 0.26 0.28 0.27 0.27", "r²SCAN, half a hole": "0.00 0.00 0.00 0.00 0.00 0.00 0.01 0.04 0.11 0.21 0.33 0.43 0.48 0.57 0.74 0.83 0.84 0.89 1.08 1.22 1.21 1.19 1.22 1.17 1.05 0.93 0.77 0.66 0.57 0.54 0.54 0.53 0.49 0.43 0.37 0.31 0.31 0.33 0.31 0.30 0.29", "LAK, whole hole": "0.00 0.00 0.00 0.00 0.00 0.00 0.00 0.02 0.08 0.21 0.40 0.56 0.65 0.71 0.88 0.99 0.98 0.93 1.01 1.05 1.01 0.96 0.86 0.77 0.68 0.60 0.50 0.42 0.39 0.36 0.36 0.38 0.39 0.35 0.30 0.25 0.23 0.26 0.28 0.26 0.26"}, "peaks_in_eV_(and_Mb)": {"r²SCAN, whole hole": "535.7 (1.01), 537.4 (1.07)", "r²SCAN, half a hole": "537.6 (1.23)", "LAK, whole hole": "535.7 (1.00), 537.4 (1.06), 543.8 (0.39)"}, "edge_eV": {"r²SCAN, whole hole": 532.7, "r²SCAN, half a hole": 532.67, "LAK, whole hole": 532.61}, "mean_energy_eV": {"r²SCAN, whole hole": 538.76, "r²SCAN, half a hole": 539.29, "LAK, whole hole": 538.71}}, "absorption_with_the_defect": {"cross-section_in_Mb_at_every_0.5_eV_from_528_eV": {"r²SCAN, whole hole": "0.00 0.00 0.00 0.00 0.00 0.00 0.00 0.03 0.10 0.22 0.45 0.68 0.83 0.82 0.84 0.92 0.90 0.85 0.86 0.95 1.03 1.05 0.99 0.82 0.72 0.58 0.44 0.39 0.39 0.37 0.33 0.32 0.34 0.34 0.33 0.36 0.37 0.36 0.35 0.31 0.28", "r²SCAN, half a hole": "0.00 0.00 0.00 0.00 0.00 0.00 0.01 0.05 0.13 0.26 0.41 0.55 0.63 0.67 0.78 0.86 0.86 0.86 0.89 0.99 1.12 1.25 1.28 1.22 1.13 0.85 0.64 0.57 0.54 0.47 0.43 0.44 0.44 0.41 0.42 0.44 0.43 0.42 0.39 0.35 0.32", "LAK, whole hole": "0.00 0.00 0.00 0.00 0.00 0.00 0.01 0.04 0.12 0.27 0.49 0.69 0.78 0.75 0.81 0.91 0.87 0.82 0.84 0.93 1.00 1.00 0.93 0.78 0.70 0.57 0.44 0.38 0.37 0.35 0.32 0.32 0.35 0.35 0.34 0.35 0.36 0.35 0.34 0.30 0.28"}, "peaks_in_eV_(and_Mb)": {"r²SCAN, whole hole": "534.1 (0.84), 535.6 (0.93), 538.5 (1.05), 545.9 (0.38)", "r²SCAN, half a hole": "538.8 (1.30)", "LAK, whole hole": "534.0 (0.78), 535.5 (0.91), 538.3 (1.00), 545.9 (0.37)"}, "edge_eV": {"r²SCAN, whole hole": 532.57, "r²SCAN, half a hole": 532.48, "LAK, whole hole": 532.46}, "mean_energy_eV": {"r²SCAN, whole hole": 538.81, "r²SCAN, half a hole": 539.27, "LAK, whole hole": 538.78}}, "change_from_the_perfect_film_eV": {"edge": {"r²SCAN, whole hole": -0.13, "r²SCAN, half a hole": -0.2, "LAK, whole hole": -0.15}, "mean energy": {"r²SCAN, whole hole": 0.05, "r²SCAN, half a hole": -0.03, "LAK, whole hole": 0.07}}, "run_times": ["r²SCAN ground state, with core levels and field gradients, in VASP, 2 runs (161 to 162 atoms): 352 to 626 s each on 16 vCPUs (AMD EPYC).", "r²SCAN single point with a core hole, and its absorption at that density, in VASP, 2 runs (161 to 162 atoms): 1,724 to 2,657 s each on 16 vCPUs (AMD EPYC, Intel Xeon).", "r²SCAN single point with half a core hole, and its absorption at that density, in VASP, 2 runs (161 to 162 atoms): 1,392 to 2,265 s each on 16 vCPUs (AMD EPYC).", "LAK single point with a core hole, and its absorption at that density, in VASP, 2 runs (161 to 162 atoms): 1,865 to 2,241 s each on 16 vCPUs (AMD EPYC).", "LAK ground state, with core levels and field gradients, in VASP, 2 runs (161 to 162 atoms): 701 to 723 s each on 16 vCPUs (AMD EPYC)."]}